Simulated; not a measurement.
{"title": "On fluorinated monoclinic HfO₂(-111), with 18.3 F per nm², one Hf atom takes 4 OCH₃ in exchange for the surface's halide", "sort": "ligand exchange", "process": "A model of a step in thermal atomic layer etching. Materials and reagents are varied systematically, so this pair needn't be a known or workable etch.", "surface": "fluorinated monoclinic HfO₂(-111), with 18.3 F per nm². The reacting atom is one of the top Hf atoms, chosen for its bonds to F. As prepared it has 5 F and 3 O as neighbours, of which 1 F is terminal. But the starting surface here is a rebuilt form that a search found, 1.19 eV below the prepared one in r²SCAN+rVV10, in which the Hf atom has already come out onto the surface, 6.3 Å from its site, and has 6 F as neighbours. An O and an F have also traded sites 8 Å from that atom, which gives 0.2 eV of that gain.", "notation": "Each energy is that of its equation's right side less the left, so it's negative where energy is released. What isn't in square brackets is a gas.", "series": [{"series": "On fluorides and fluorinated surfaces, a metal atom takes 4 OCH₃ in exchange for the surface's halide", "what_changes": "the surface", "here": "fluorinated monoclinic HfO₂(-111), with 18.3 F per nm²"}, {"series": "On surfaces of HfO₂ that end in a halide, a metal atom takes 4 OCH₃ in exchange for the surface's halide", "what_changes": "the face or the site", "here": "fluorinated monoclinic HfO₂(-111), with 18.3 F per nm²"}, {"series": "On fluorinated monoclinic HfO₂(-111), with 18.3 F per nm², one Hf atom takes 4 of an anionic ligand in exchange for the surface's halide", "what_changes": "the ligand", "here": "OCH₃"}, {"series": "On fluorinated monoclinic HfO₂(-111), with 18.3 F per nm², one Hf atom takes one OCH₃ after another", "what_changes": "their number", "here": 4}, {"series": "On fluorides and fluorinated surfaces, a metal atom takes as many OCH₃ as its valence", "what_changes": "the surface", "here": "fluorinated monoclinic HfO₂(-111), with 18.3 F per nm²"}], "method": {"slab": "The slab was cut from the bulk crystal, with 3 trilayers, of which the lowest is held. Some of the top layer's O were each exchanged for two F, at places that were sought with the learned potential PET-MAD and ranked in r²SCAN+rVV10. That layer is an oxyfluoride, with about a quarter of the F below the surface. Its back has the same ending, which is held too. For this record DFT relaxed all but the 48 held atoms of the slab's 132 (Hf₃₆O₄₈F₄₈), in a periodic cell of 11.87 by 12.09 Å at 114° (1.31 nm²) that is 30 Å high.", "dft": "Plane-wave PAW DFT in our DFT code, with a cutoff of 570 eV (around which the plane waves fade out), the Γ point alone, Gaussian smearing of 0.02 eV and a dipole correction. Each gas is one molecule in a box, at the same cutoff. Structures were converged on r²SCAN+rVV10's own forces, to 0.03 eV/Å unless a doubt says otherwise, by our optimiser, in which a learned potential only chooses the next point. Each energy is then a single point with a search for lower electronic states, magnetic ones included. The values in HSE06-D3(BJ), rev-vdW-DF2, RPBE and ωB97M-V are such single points on r²SCAN+rVV10's structures, and not those methods' own minima or saddles. RPBE has no dispersion term, so can put a state that dispersion binds, as it does a large adsorbed molecule, far too high.", "search": "Each changed surface was searched with the potential PET-MAD-S 1.6, learned from r²SCAN without spin, with D3(BJ) added, in 432 to 816 relaxations from random starts, short hot dynamics, ligands placed anew and hops of anions. Only forms in which every ligand is whole and bonded to the reacting atom, and no other metal atom has moved by over 1.6 Å, were counted. Those counts include a deeper search, from new starts and with more moves of anions, for the starting surface, the surface with 3 OCH₃ on its Hf atom and 3 F fewer, the surface with 4 OCH₃ on its Hf atom and 4 F fewer and the surface without its Hf atom and 4 F. The prepared surface stays the start unless DFT puts another form over 0.1 eV lower. For the surface with 3 OCH₃ on its Hf atom and 3 F fewer, DFT also relaxed a form that was found from another start, or on the matching slab of Zr. For the surface with 4 OCH₃ on its Hf atom and 4 F fewer, DFT also relaxed a form that was found from another start, or on the matching slab of Zr. A further search began from a form of the state before that DFT had relaxed. More starts were then made from these states' forms and their relatives' (with other ligands, or more or fewer, on this slab or a like one), and most were first relaxed and ranked with a second learned potential. Such a start led DFT to the given form of [the starting surface] and [the surface without its Hf atom and 4 F]. This record's counts and times leave out that ranking, and the starts that weren't kept. Molecules' shapes and spins were searched with the learned potential OrbMol-v2. DFT relaxed the lowest one or few of each, and its own lowest is given. A lower form may exist."}, "known_errors": ["This sort missed our check against the temperatures at which chlorosilanes and TiCl₄ begin to etch fluoride powders, which tests only an order. Over 17 cases, the energy of an atom's whole removal from one flat face in r²SCAN+rVV10 put 28 of 38 like pairs (74%) in the measured order, where the mark was 75% and chance gives 50%. Those cases rest on seven slabs, and no other ligand or sort of surface was tested.", "A search with twice the effort and another seed led DFT to a form of one of the changed surfaces over 0.1 eV lower in 11 of 46 repeated cases (by up to 1.33 eV). Those repeats were made without any deeper search. On halides, slabs with 1.5 to 2.1 times the atoms changed 12 cases' energies by 0.076 eV on average (2.1% of their mean size), and by at most 0.22. VASP, on the same structures and where it found the same total moments, changed 26 cases' energies by 0.035 eV on average (1.3% of their mean size), and by at most 0.18. A finer k-mesh changed 24 cases' energies by 0.007 eV on average (0.2% of their mean size), and by at most 0.08.", "With two or more ligands on the atom, one search alone can miss a far lower form. ", "Molecules and crystals passed our check of the changes between like cases, against measured or tabulated enthalpies, which include the vibrations that these energies lack. r²SCAN+rVV10's mean errors, with their shares of the enthalpies' mean size, were 0.17 eV (5%) for 19 sublimations of halides, 0.10 eV (9%) for 13 gaseous dimers and adducts, 0.31 eV (33%) for 9 gas reactions that each exchange two to four F for Cl (half of it from InF₃ alone) and 0.33 eV (35%) for 4 reactions that form gaseous acetylacetonates. In the first two groups its values mostly lie above the enthalpies. On r²SCAN+rVV10's structures the four shares were 4, 8, 50 and 52% in HSE06-D3(BJ); 11, 10, 39 and 46% in rev-vdW-DF2; 43, 42, 41 and 53% in RPBE; 4, 5, 35 and 24% in ωB97M-V.", "Energies are electronic ones, extrapolated to no smearing, with no zero-point, thermal or entropy terms and no spin–orbit coupling. They hold for this slab and coverage, and the slab's size wasn't varied for this case.", "These are differences between minima. No barrier was calculated, nor any decomposition of the ligands, and each gas is the one written molecule, though some would condense or form larger ones."], "doubts": ["Some of these results are doubtful; see the notes after them."], "values": [{"quantity": "energy to take up the last ligand from its acid", "definition": "[the surface with 3 OCH₃ on its Hf atom and 3 F fewer] + CH₃OH → [the surface with 4 OCH₃ on its Hf atom and 4 F fewer] + HF", "eV": {"r²SCAN+rVV10": 0.21, "HSE06-D3(BJ)": 0.15, "rev-vdW-DF2": 0.18, "RPBE": 0.5, "ωB97M-V": 0.19}, "agreement": "The 4 methods with dispersion agree on the sign, and span 0.06 eV, or 29% of r²SCAN+rVV10's value. RPBE, without dispersion, has the same sign as r²SCAN+rVV10."}, {"quantity": "energy for the atom to leave with its ligands", "definition": "[the surface with 4 OCH₃ on its Hf atom and 4 F fewer] → [the surface without its Hf atom and 4 F] + Hf(OCH₃)₄", "eV": {"r²SCAN+rVV10": 4.27, "HSE06-D3(BJ)": 3.97, "rev-vdW-DF2": 3.39, "RPBE": 0.25, "ωB97M-V": 4.42}, "agreement": "The 4 methods with dispersion agree on the sign, and span 1.03 eV, or 24% of r²SCAN+rVV10's value. RPBE, without dispersion, has the same sign as r²SCAN+rVV10."}, {"quantity": "energy for the atom to leave as its plain halide", "definition": "[the starting surface] → [the surface without its Hf atom and 4 F] + HfF₄", "eV": {"r²SCAN+rVV10": 2.78, "HSE06-D3(BJ)": 2.59, "rev-vdW-DF2": 2.19, "RPBE": 1.03, "ωB97M-V": 2.87}, "agreement": "The 4 methods with dispersion agree on the sign, and span 0.68 eV, or 24% of r²SCAN+rVV10's value. RPBE, without dispersion, has the same sign as r²SCAN+rVV10."}, {"quantity": "energy of the whole removal from this site", "definition": "[the starting surface] + 4 CH₃OH → [the surface without its Hf atom and 4 F] + Hf(OCH₃)₄ + 4 HF", "eV": {"r²SCAN+rVV10": 4.66, "HSE06-D3(BJ)": 4.29, "rev-vdW-DF2": 3.97, "RPBE": 3.13, "ωB97M-V": 4.64}, "agreement": "The 4 methods with dispersion agree on the sign, and span 0.69 eV, or 15% of r²SCAN+rVV10's value. RPBE, without dispersion, has the same sign as r²SCAN+rVV10."}, {"quantity": "energy to take up the last ligand from another reagent", "definition": "[the surface with 3 OCH₃ on its Hf atom and 3 F fewer] + Si(CH₃)₃(OCH₃) → [the surface with 4 OCH₃ on its Hf atom and 4 F fewer] + SiF(CH₃)₃", "eV": {"r²SCAN+rVV10": -0.33, "HSE06-D3(BJ)": -0.36, "rev-vdW-DF2": -0.32, "RPBE": -0.12, "ωB97M-V": -0.33}, "agreement": "The 4 methods with dispersion agree on the sign, and span 0.04 eV, or 12% of r²SCAN+rVV10's value. RPBE, without dispersion, has the same sign as r²SCAN+rVV10."}, {"quantity": "energy of the whole removal from this site by that reagent", "definition": "[the starting surface] + 4 Si(CH₃)₃(OCH₃) → [the surface without its Hf atom and 4 F] + Hf(OCH₃)₄ + 4 SiF(CH₃)₃", "eV": {"r²SCAN+rVV10": 2.47, "HSE06-D3(BJ)": 2.26, "rev-vdW-DF2": 1.95, "RPBE": 0.67, "ωB97M-V": 2.58}, "agreement": "The 4 methods with dispersion agree on the sign, and span 0.63 eV, or 26% of r²SCAN+rVV10's value. RPBE, without dispersion, has the same sign as r²SCAN+rVV10."}], "notes": ["With 3 OCH₃, 1 of the surface's own O has changed site. That state's energy includes this, on which the methods can differ much.", "With 3 OCH₃, the Hf atom has moved 6.5 Å from its place in the rebuilt surface.", "With 4 OCH₃, 1 of the surface's own O has changed site. That state's energy includes this, on which the methods can differ much.", "With 4 OCH₃, the Hf atom has moved 6.4 Å from its place in the rebuilt surface."], "states": {"about": "All of these are r²SCAN+rVV10's, unless a key names another method. An atom's number is its place in the cell, and a bonded neighbour is any atom within about 1.3 times the sum of the covalent radii. A slab's gap and edges are those of the whole thin slab at its k-points, surface states and underside included, so they aren't the material's own. Where a molecule has no bound empty level, its LUMO is a state of its box. The dipole is the whole cell's, and is positive where its positive end is on top. Numbers differ from state to state. Positions are those of the reacting atom, its ligands and their bonded neighbours, or of the atoms around a vacancy, with the vacuum along +z.", "each": [{"state": "the starting surface", "formula": "Hf₃₆O₄₈F₄₈", "other_starts_relaxed_by_dft_lie_higher_by_eV": [0.22, 0.35, 0.62, 0.67, 0.68, 0.76, 0.77, 0.9, 1.19], "bonded_neighbours_Å": {"Hf112": "F127 1.88, F131 1.89, F95 1.89, F125 2.19, F130 2.20, F128 2.22"}, "bonds_that_tie_it_to_the_surface_Å": {"Hf112": [2.19, 2.2, 2.22]}, "bader_charges_e": {"Hf112": 2.85}, "gap_eV": {"r²SCAN+rVV10": 5.09, "HSE06-D3(BJ)": 6.27}, "band_edges_from_the_vacuum_eV": {"r²SCAN+rVV10": {"highest_filled": -9.91, "lowest_empty": -4.83}, "HSE06-D3(BJ)": {"highest_filled": -10.78, "lowest_empty": -4.51}}, "dipole_e_Å": -0.24, "positions_Å": "F95 0.26 -3.77 18.75; Hf112 -0.50 -2.18 18.07; F125 -1.22 -0.74 16.59; F127 -1.98 -1.86 19.19; F128 0.85 -2.43 16.33; F130 -1.84 -3.41 16.84; F131 0.70 -0.86 18.68"}, {"state": "the surface with 3 OCH₃ on its Hf atom and 3 F fewer", "formula": "Hf₃₆C₃H₉O₅₁F₄₅", "other_starts_relaxed_by_dft_lie_higher_by_eV": [0.06, 0.44, 0.44, 0.49, 0.94, 0.98, 1.18, 1.18], "bonded_neighbours_Å": {"Hf112": "F95 1.90, F102 1.93, O135 2.05, O140 2.15, O130 2.16, O109 2.27"}, "bonds_that_tie_it_to_the_surface_Å": {"Hf112": [2.27]}, "ligands'_bonds_to_metal_atoms_Å": ["OCH₃: O130–Hf107 2.06, O130–Hf112 2.16", "OCH₃: O135–Hf112 2.05, O135–Hf114 2.15", "OCH₃: O140–Hf103 2.12, O140–Hf112 2.15"], "rise_from_its_starting_place_Å": -0.74, "bader_charges_e": {"Hf112": 2.77, "O130": -1.25, "O135": -1.23, "O140": -1.26, "sum over the ligands": -1.86}, "gap_eV": {"r²SCAN+rVV10": 4.64, "HSE06-D3(BJ)": 5.81}, "dipole_e_Å": 0.62}, {"state": "the surface with 4 OCH₃ on its Hf atom and 4 F fewer", "formula": "Hf₃₆C₄H₁₂O₅₂F₄₄", "other_starts_relaxed_by_dft_lie_higher_by_eV": [0.19, 0.44, 0.55, 0.63, 1.51, 1.52, 2.2], "bonded_neighbours_Å": {"Hf111": "O144 1.90, O134 2.08, O129 2.16, O139 2.21, O108 2.32, F95 1.91"}, "bonds_that_tie_it_to_the_surface_Å": {"Hf111": [2.32]}, "ligands'_bonds_to_metal_atoms_Å": ["OCH₃: O129–Hf106 2.05, O129–Hf111 2.16", "OCH₃: O134–Hf111 2.08, O134–Hf113 2.12", "OCH₃: O139–Hf102 2.09, O139–Hf111 2.21", "OCH₃: O144–Hf111 1.90"], "rise_from_its_starting_place_Å": -0.69, "bader_charges_e": {"Hf111": 2.71, "O129": -1.25, "O134": -1.23, "O139": -1.26, "O144": -1.22, "sum over the ligands": -2.46}, "gap_eV": {"r²SCAN+rVV10": 3.98, "HSE06-D3(BJ)": 5.08}, "band_edges_from_the_vacuum_eV": {"r²SCAN+rVV10": {"highest_filled": -7.45, "lowest_empty": -3.47}, "HSE06-D3(BJ)": {"highest_filled": -8.25, "lowest_empty": -3.17}}, "dipole_e_Å": 0.73, "positions_Å": "F95 -6.03 2.04 19.16; Hf102 -7.32 3.36 14.73; Hf106 -4.30 2.03 14.44; O108 -6.10 1.37 15.08; Hf111 -5.78 1.42 17.38; Hf113 -7.61 -0.28 14.98; O129 -4.08 2.38 16.45; C130 -2.92 2.64 17.30; H131 -2.46 1.70 17.57; H132 -3.26 3.17 18.19; H133 -2.21 3.26 16.75; O134 -7.38 0.15 17.05; C135 -7.74 -0.83 18.06; H136 -8.81 -1.01 18.00; H137 -7.19 -1.75 17.88; H138 -7.49 -0.43 19.04; O139 -6.90 3.23 16.78; C140 -7.20 4.28 17.74; H141 -6.40 5.02 17.73; H142 -8.15 4.75 17.48; H143 -7.28 3.84 18.72; O144 -4.61 -0.01 17.81; C145 -3.97 -1.15 18.34; H146 -2.89 -1.10 18.15; H147 -4.14 -1.20 19.42; H148 -4.36 -2.05 17.87"}, {"state": "CH₃OH", "formula": "CH₄O", "bonded_neighbours_Å": {"H1": "O2 0.96"}, "bader_charges_e": {"H1": 0.56, "O2": -1.11}}, {"state": "HF", "formula": "HF", "bonded_neighbours_Å": {"H1": "F2 0.92"}, "bader_charges_e": {"H1": 0.72, "F2": -0.72}}, {"state": "the surface without its Hf atom and 4 F", "formula": "Hf₃₅O₄₈F₄₄", "other_starts_relaxed_by_dft_lie_higher_by_eV": [0.29, 0.32, 0.35, 0.35, 0.69, 0.93, 1.0, 1.0, 1.02, 1.18], "bonded_neighbours_Å": {"F124": "Hf105 1.89", "F126": "Hf111 1.89", "F121": "Hf103 1.89", "Hf105": "F124 1.89, F100 2.22, O93 2.11, O110 2.14, O88 2.18, O86 2.21, O80 2.23", "F123": "Hf106 1.90", "Hf112": "F127 1.87, F116 2.10, F99 2.22, F113 2.43, O85 2.05, O110 2.12, O88 2.14", "Hf106": "F123 1.90, F119 2.18, O89 2.10, O108 2.12, O85 2.14, O91 2.23, O79 2.27"}, "gap_eV": {"r²SCAN+rVV10": 5.04, "HSE06-D3(BJ)": 6.23}, "dipole_e_Å": -0.01, "positions_Å": "Hf105 -3.50 9.35 14.50; Hf106 2.61 13.06 14.53; Hf112 -0.61 10.79 15.18; F121 -6.46 10.78 16.63; F123 2.82 12.85 16.41; F124 -3.72 9.42 16.38; F126 -7.11 7.24 16.94"}, {"state": "Hf(OCH₃)₄", "formula": "HfC₄H₁₂O₄", "bonded_neighbours_Å": {"Hf1": "O17 1.92, O12 1.92, O7 1.92, O2 1.92"}, "bader_charges_e": {"Hf1": 2.65, "O2": -1.27, "O7": -1.27, "O12": -1.27, "O17": -1.27}, "homo_lumo_gap_eV": {"r²SCAN+rVV10": 6.07, "HSE06-D3(BJ)": 6.58}, "positions_Å": "Hf1 8.80 9.54 8.82; O2 7.81 7.98 8.30; C3 7.09 6.85 7.92; H4 6.53 6.44 8.77; H5 6.38 7.09 7.12; H6 7.77 6.07 7.55; O7 10.66 9.26 8.47; C8 12.02 9.06 8.22; H9 12.61 9.24 9.12; H10 12.20 8.03 7.89; H11 12.37 9.74 7.44; O12 8.18 11.05 7.82; C13 7.74 12.15 7.10; H14 8.55 12.58 6.51; H15 6.93 11.87 6.42; H16 7.36 12.93 7.78; O17 8.54 9.86 10.69; C18 8.35 10.10 12.05; H19 9.30 10.14 12.58; H20 7.83 11.05 12.20; H21 7.74 9.30 12.50"}, {"state": "HfF₄", "formula": "HfF₄", "bonded_neighbours_Å": {"Hf1": "F5 1.89, F2 1.89, F4 1.89, F3 1.89"}, "bader_charges_e": {"Hf1": 2.78, "F5": -0.69}}, {"state": "Si(CH₃)₃(OCH₃)", "formula": "SiC₄H₁₂O", "bonded_neighbours_Å": {"Si1": "O14 1.65, C6 1.86, C10 1.87, C2 1.87"}, "bader_charges_e": {"Si1": 3.05, "C10": -0.73, "O14": -1.42}}, {"state": "SiF(CH₃)₃", "formula": "SiC₃H₉F", "bonded_neighbours_Å": {"Si1": "F2 1.61, C11 1.86, C3 1.86, C7 1.86"}, "bader_charges_e": {"Si1": 3.06, "F2": -0.88, "C11": -0.75}}]}, "notes_on_the_results": {"doubts": ["In the surface with 3 OCH₃ on its Hf atom and 3 F fewer, 4 atoms that lay over 6 Å from the site have moved by over 0.9 Å, so its energy includes a wider rearrangement, and may depend on the cell.", "In the surface with 4 OCH₃ on its Hf atom and 4 F fewer, 4 atoms that lay over 6 Å from the site have moved by over 0.9 Å, so its energy includes a wider rearrangement, and may depend on the cell."]}, "run_times": ["r²SCAN+rVV10 relaxation in our DFT code, with the learned potential PET-MAD choosing the steps, 65 runs (127 to 148 atoms): 49 to 357 s each on 16 vCPUs (AMD EPYC, AMD EPYC 9755, Intel Xeon, Intel Xeon 6975P-C, Intel Xeon Platinum 8488C).", "r²SCAN+rVV10 single point in our DFT code, with a search for lower electronic states, 65 runs (127 to 148 atoms): 107 to 628 s each on 16 vCPUs (AMD EPYC, AMD EPYC 9755, Intel Xeon, Intel Xeon 6975P-C, Intel Xeon Platinum 8488C).", "search for low forms with the learned potential PET-MAD and D3(BJ), 18 runs (127 to 148 atoms): 880 to 7,821 s each on 16 vCPUs (AMD EPYC, Intel Xeon, Intel Xeon 6975P-C).", "search for low forms with the learned potential PET-MAD and D3(BJ), 2 runs (132 atoms): 2,645 to 3,143 s each on 32 vCPUs (AMD EPYC).", "rev-vdW-DF2 single point in our DFT code, with a search for lower electronic states, 5 runs (127 to 148 atoms): 71 to 145 s each on 16 vCPUs (AMD EPYC, AMD EPYC 9755, Intel Xeon 6975P-C).", "RPBE single point in our DFT code, with a search for lower electronic states, 5 runs (127 to 148 atoms): 51 to 153 s each on 16 vCPUs (AMD EPYC, AMD EPYC 9755, Intel Xeon 6975P-C, Intel Xeon Platinum 8488C).", "HSE06-D3(BJ) single point in our DFT code, with a search for lower electronic states, 5 runs (127 to 148 atoms): 23 to 26 s each on one H100.", "ωB97M-V single point in our DFT code, with a search for lower electronic states, 5 runs (127 to 148 atoms): 56 to 70 s each on one H100.", "search for a molecule's low forms with the learned potential OrbMol-v2, 6 runs (2 to 21 atoms): 9 to 42 s each on 8 vCPUs (AMD EPYC, Intel Xeon).", "r²SCAN+rVV10 relaxation of a molecule in our DFT code, with the learned potential OrbMol-v2 choosing the steps, 6 runs (2 to 21 atoms): 12 to 70 s each on 16 vCPUs (AMD EPYC).", "r²SCAN+rVV10 single point of a molecule in our DFT code, with a search for lower electronic states, 5 runs (2 to 18 atoms): 32 to 57 s each on 8 vCPUs (AMD EPYC).", "rev-vdW-DF2 single point of a molecule in our DFT code, with a search for lower electronic states, 5 runs (2 to 18 atoms): 18 to 36 s each on 8 vCPUs (AMD EPYC).", "RPBE single point of a molecule in our DFT code, with a search for lower electronic states, 5 runs (2 to 18 atoms): 9 to 18 s each on 8 vCPUs (AMD EPYC).", "HSE06-D3(BJ) single point of a molecule in our DFT code, with a search for lower electronic states, 3 runs (2 to 14 atoms): 19 to 38 s each on 8 vCPUs (AMD EPYC).", "ωB97M-V single point of a molecule in our DFT code, with a search for lower electronic states, 2 runs (2 to 6 atoms): 66 to 80 s each on 8 vCPUs (AMD EPYC).", "r²SCAN+rVV10 single point of a molecule in our DFT code, with a search for lower electronic states (21 atoms): 75 s on 16 vCPUs (AMD EPYC).", "rev-vdW-DF2 single point of a molecule in our DFT code, with a search for lower electronic states (21 atoms): 28 s on 16 vCPUs (AMD EPYC).", "RPBE single point of a molecule in our DFT code, with a search for lower electronic states (21 atoms): 20 s on 16 vCPUs (AMD EPYC).", "HSE06-D3(BJ) single point of a molecule in our DFT code, with a search for lower electronic states, 3 runs (5 to 21 atoms): 10 to 11 s each on one H200.", "ωB97M-V single point of a molecule in our DFT code, with a search for lower electronic states, 3 runs (14 to 21 atoms): 18 to 30 s each on one H200.", "ωB97M-V single point of a molecule in our DFT code, with a search for lower electronic states (5 atoms): 17 s on one H100.", "a run of our DFT code that needed more memory (14 atoms): 55 s on 8 vCPUs (AMD EPYC)."]}